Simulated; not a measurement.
{"formula": "MnSn2O6", "space_group": "P4_2/mnm", "property": "band gap", "method": {"name": "HSE06, without phonons or spin–orbit coupling, but for the values that name the coupling", "program": "dft", "known_error": "In our tests on 44 magnetic insulators of 3d metals, HSE06 missed the measured gap, mostly an edge of absorption, by 0.7 eV on average, and was usually too wide."}, "notes": ["The least direct gap is taken within one spin.", "That is with the moments along c, and is only an estimate, since a magnet's band edges may be other states in the two methods.", "The remaining notes are on the crystal's structure and ground state.", "r²SCAN+U can choose the wrong magnetic order, or give one to a crystal that really has none."], "values": {"band_gap_eV": 2.44, "gap_type": "between opposite spins", "valence_top_at": "Γ", "conduction_bottom_at": "M", "least_direct_gap_eV": 2.92, "least_direct_gap_at": "Γ", "band_gap_with_spin_orbit_eV": 2.44, "sizes_of_the_largest_moments_within_atomic_spheres_μB": {"Mn": 2.68}}, "structure": {"cell": {"a": 4.641, "c": 9.306}, "sites": [["Mn", "2a", 0, 0, 0], ["Sn", "4e", 0, 0, 0.3339], ["O", "4f", 0.2928, 0.2928, 0], ["O", "8j", 0.3123, 0.3123, 0.3425]], "relaxed_in": "r²SCAN+U (U = 1.7 eV on Mn)", "starting_structure": "a calculated one from the Alexandria database"}, "ground_state": {"method": "r²SCAN+U", "program": "dft", "energy_above_hull_meV_per_atom": 40, "band_gap_eV": 1.32, "band_gap_with_spin_orbit_eV": 1.32, "magnetic_order": "ferromagnetic"}, "notes_on_the_results": {"notes": ["The valence top is in the minority spin, and the conduction bottom in the other.", "Spin–orbit coupling doesn't change the gap in r²SCAN+U on this structure, and so is taken not to change HSE06's."]}, "run_times": {"this_property": ["HSE06 single point with band energies (18 atoms, 75 k-points, bands at 4 k-points, spin-polarised): 31 s on 16 vCPUs (AMD EPYC)."]}}